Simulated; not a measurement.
{"formula": "MnSc2ZrS6", "space_group": "R3", "property": "altermagnetism and spin splitting", "method": {"name": "r²SCAN", "program": "dft", "known_error": "Its classing of a given order agreed with a second analysis for all 137 antiferromagnets in our tests, so it is as sure as the calculated order and structure."}, "notes": ["These values belong to the calculated collinear order, which may well not be the real one, and another order would have others.", "The remaining notes are on the crystal's structure and ground state.", "r²SCAN can choose the wrong magnetic order, or give one to a crystal that really has none."], "caution": "The crystal's structure or ground state is in some doubt; see the notes after the results.", "values": {"is_altermagnet": false, "largest_spin_moment_within_a_sphere_μB": 4.29}, "structure": {"cell": {"a": 6.429, "c": 17.606}, "sites": [["Mn", "3a", 0, 0, 0], ["Sc", "3a", 0, 0, 0.1949], ["Sc", "3a", 0, 0, 0.6965], ["Zr", "3a", 0, 0, 0.5048], ["S", "9b", -0.0028, 0.3084, 0.6009], ["S", "9b", 0.006, 0.6918, 0.1]], "relaxed_in": "r²SCAN", "starting_structure": "a calculated one from the Alexandria database"}, "ground_state": {"method": "r²SCAN", "program": "dft", "energy_above_hull_meV_per_atom": 56, "magnetic_order": "antiferromagnetic"}, "notes_on_the_results": {"notes": ["In the calculated order, spins are opposed in 2/3 of the Mn–Mn pairs at 6.43 Å and in 1/3 at 6.94 Å. The real crystal's pattern can be another.", "It isn't an altermagnet, since a translation takes one spin's atoms to the other's, which makes the two spins' bands the same at every k-point. None of the orders that were searched is one.", "The remaining notes are on the crystal's structure and ground state.", "Without a U, the gap in r²SCAN of a compound with moments on an open d shell can be several times too narrow."]}}